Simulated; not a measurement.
{"formula": "C8H24O4P2S", "space_group": "P4_2/nmc", "property": "refractive index and optical absorption", "method": {"name": "r²SCAN+rVV10 by independent particles, moved to HSE06's gap, without excitons, local fields, phonons or spin–orbit coupling", "program": "dft", "known_error": "In our tests on three crystals of molecules or rare-gas atoms the refractive index was 6 to 9% too high, partly because their relaxed cells are denser than the measured ones."}, "notes": ["The onsets rest on HSE06's gap, which is too narrow in such crystals, and leave out excitons, which lower a real edge and so take back much of that error, or reverse it. In our two tests, that gap lay 0.3 and 0.4 eV above the measured edge of absorption.", "The remaining notes are on the crystal's structure and ground state.", "In a crystal of molecules, the gap in r²SCAN+rVV10 was typically 35 to 45% narrower than by G₀W₀ in our tests."], "structure": {"origin_choice": 2, "cell": {"a": 7.274, "c": 12.026}, "sites": [["C", "8g", 0.25, 0.0579, 0.501], ["C", "8g", 0.25, 0.0483, 0.8233], ["H", "8g", 0.25, 0.0922, 0.7369], ["H", "8g", 0.25, 0.5718, 0.4553], ["H", "16h", 0.0312, 0.6264, 0.6605], ["H", "16h", 0.0731, 0.1277, 0.0532], ["P", "4d", 0.25, 0.25, 0.409], ["O", "8g", 0.25, 0.5824, 0.1784], ["S", "2a", 0.75, 0.25, 0.75]], "relaxed_in": "r²SCAN+rVV10", "starting_structure": "a measured one from the Crystallography Open Database"}, "values": {"refractive_index_at_long_wavelengths": 1.62, "electronic_permittivity": 2.61, "refractive_index_at_589_nm": 1.63, "refractive_index_at_589_nm_by_polarisation": {"across c": 1.62, "along c": 1.64}, "birefringence_at_long_wavelengths": 0.015, "birefringence_at_589_nm": 0.016, "abbe_number": 65, "onset_of_direct_absorption_at_1_per_μm_eV": 5.84, "onset_above_band_gap_eV": 0.04, "onset_of_direct_absorption_at_10_per_μm_eV": 7.98, "direct_absorption_at_589_nm_per_μm": 0, "efficiency_of_an_ideal_solar_cell_0.5_μm_thick_by_direct_absorption_percent": 0.0}, "ground_state": {"method": "r²SCAN+rVV10", "program": "dft", "energy_above_hull_meV_per_atom": 119, "magnetic_order": "none"}, "notes_on_the_results": {"notes": ["Every transition is moved up by 1.18 eV, which makes the least direct gap 5.80 eV, as in HSE06. That is also its band gap, to within 0.02 eV.", "The transition across r²SCAN+rVV10's least direct gap, at Γ, is weak: its Kane energy 2|p|²/m is 0.07 eV, as a mean over polarisations (0.11 across c and 0.00 along c). That is summed over the 2 transitions within about 0.03 eV of the lowest. The first transition at that point whose mean Kane energy is 1 eV or more lies 2.30 eV higher.", "The polarisations' onsets lie close together: their spread, from where one reaches 1 per μm to where all do, is 0.01 eV.", "Up to 13 eV, the mean ε₂, smoothed by 0.1 eV, has peaks of 0.75 at 8.9 eV, 3.7 at 11.2 eV and 4.0 at 11.8 eV.", "The remaining notes are on the crystal's structure and ground state.", "Its volume ends 6% smaller than in the measured structure from which it began. The calculation leaves out thermal and zero-point expansion."]}, "run_times": {"this_property": ["HSE06 single point with band energies (78 atoms, 8 k-points, bands at 3 k-points): 31 s on 16 vCPUs (AMD EPYC).", "r²SCAN+rVV10 single point with independent-particle optics (78 atoms, 36 k-points, 18-point k-mesh for the optics, 264 bands, k·p interpolation between the k-points): 38 s on 16 vCPUs (AMD EPYC).", "r²SCAN+rVV10 single point with independent-particle optics (78 atoms, 36 k-points, 1 k-point for the optics, 118 empty bands): 18 s on 16 vCPUs (AMD EPYC).", "Together these used 23 vCPU-minutes."]}}